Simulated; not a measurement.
{"formula": "Ba6Os2ON6", "space_group": "R-3", "property": "a calculation that gave no result", "of": {"calculation": "the phonons' Boltzmann equation", "settings": {"functional": "r2SCAN", "temperature": 300, "grain": 100}}, "method": {"name": "the phonons' Boltzmann equation, for the crystal as relaxed in r²SCAN", "program": "dft"}, "notes": ["The remaining notes are on the crystal's structure and ground state.", "The magnetic orders were compared without spin–orbit coupling, which is strong on Os, and can change which is lowest.", "r²SCAN can give a metal moments that are too large, or that the real one lacks, and can choose the wrong order."], "caution": "The crystal's structure or ground state is in some doubt; see the notes after the results.", "structure": {"cell": {"a": 8.087, "c": 17.32}, "sites": [["Ba", "18f", 0.0146, 0.4317, 0.7482], ["Os", "6c", 0, 0, 0.2492], ["O", "3a", 0, 0, 0], ["N", "18f", 0.0061, 0.2277, 0.2486]], "relaxed_in": "r²SCAN", "starting_structure": "a calculated one from the Materials Project"}, "ground_state": {"method": "r²SCAN", "program": "dft", "energy_above_hull_meV_per_atom": 0, "magnetic_order": "ferromagnetic", "kind_of_order_is_decided_in_this_method": false}, "notes_on_the_results": {"notes": ["The conductivity isn't settled, since in 5 of the 46 pairs of displaced supercells the electrons settled with other magnetic moments than the crystal's at rest. The supercells have other k-points and another smearing than the ground state, which can change a metal's moments too.", "The remaining notes are on the crystal's structure and ground state.", "The magnetic order is undecided, since the lowest states are too close to rank with confidence.", "A distortion to a lower symmetry strains the crystal by up to 0.6% and shifts atoms by up to 0.04 Å, which is averaged out in the structure that is given."]}, "run_times": {"this_calculation": ["Drawing of randomly displaced supercells: 1 s on 4 vCPUs (AMD EPYC).", "r²SCAN single point, 96 runs (spin-polarised): from 43 s (60 atoms, 9 k-points) to 6.2 min (75 atoms, 40 k-points) on 16 vCPUs (AMD EPYC), summing to 3.3 h.", "Together these used 53 vCPU-hours."]}}